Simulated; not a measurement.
{"formula": "Ba2ScTaO6", "space_group": "Fm-3m", "property": "point defect", "of": {"defect": "Ta vacancy"}, "method": {"name": "r²SCAN supercell at one k-point, searched from several starting structures in PBEsol, corrected for its size, and set against HSE06's band edges", "program": "VASP 6.6.1, with our DFT code for the band edges and the permittivity, our DFT code for the search for higher spins, and pydefect 0.10.1 for the correction"}, "notes": ["The remaining notes are on the crystal's structure and ground state.", "In a wide-gap oxide of Ti, V, Nb, Ta, Mo or W, the gap in r²SCAN is typically 0 to 15% below the measured edge of absorption, by our tests."], "caution": "Some of these results are doubtful; see the notes after them.", "values": {"host_band_gap_eV": 4.66, "stable_charges": null, "transition_levels": [{"charges": "-3/-5", "above_valence_band_eV": null, "below_conduction_band_eV": null}], "formation_energy_with_fermi_level_at_valence_band_top_eV": {"+2": 3.58, "0": 6.16, "-1": 7.59, "-3": null, "-5": null}, "formation_energy_with_fermi_level_in_mid_gap_eV": null, "growth_for_these_energies": {"favours_the_defect": "most", "chemical_potentials_from_elements_at_0_K_eV": {"Ta": -11.21}, "in_equilibrium_with": ["O₂ gas at 1000 K and 1 bar", "solid BaO from the Materials Project", "solid Ba₃Sc₂O₆ from OQMD"]}, "opposite_growth": {"chemical_potentials_from_elements_at_0_K_eV": {"Ta": 0.0}, "in_equilibrium_with": ["elemental Ta"], "adds_to_formation_energy_eV": 11.21}}, "structure": {"cell": {"a": 8.237}, "sites": [["Ba", "8c", 0.25, 0.25, 0.25], ["Sc", "4a", 0, 0, 0], ["Ta", "4b", 0.5, 0.5, 0.5], ["O", "24e", 0.2574, 0, 0]], "relaxed_in": "r²SCAN", "starting_structure": "a calculated one from the Materials Project"}, "ground_state": {"method": "r²SCAN", "program": "our DFT code", "energy_above_hull_meV_per_atom": 0, "magnetic_order": "none"}, "notes_on_the_results": {"notes": ["Charges from +3 to −5 were calculated, in a supercell of 60 atoms whose images lie 10.1 Å apart. There, at one mean-value k-point, away from Γ, VASP relaxed 65 defect structures with PBEsol, and then, with r²SCAN, the best at each charge that the defect held. A relaxation stops, often at its first step in the second functional, once it is predicted to gain under 4 meV more in the first or 8 meV in the second, and that gain is counted. One that runs out of steps may have up to 50 meV left. The size correction (after Kumagai and Oba) uses a static permittivity of 38.", "Aligned by the mean electrostatic potential, HSE06's valence-band top lies 0.72 eV below r²SCAN's, and its conduction-band bottom 0.35 eV above r²SCAN's, whose gap is 3.59 eV with the supercell's settings. These values leave out spin–orbit coupling, which narrows the ground state's gap by 0.07 eV. Unless it is said below, a deep level stays put while those edges move, so its depth changes by that edge's shift.", "The level (−3/−5) isn't given: a further hole may well be held like the one before it, but this method can't show how deeply.", "At a charge of −5, its 6 nearest O (at first 2.00 Å away) move about 0.25 Å outwards. At a charge of −1, one O atom nearby moves 1.7 Å towards the site, and then has 2 O at 1.48 Å. At a charge of 0, with one unpaired electron and 79% of the atoms' spin on four O, one O atom nearby moves 1.6 Å towards the site, and then has 2 O at 1.40 Å. At a charge of +2, with one unpaired electron and 68% of the atoms' spin on two O, one O atom nearby moves 1.6 Å, and then has 2 O at 1.44 Å, while one other O atom moves 1.4 Å, and 5 atoms have between them formed 3 O–O bonds of 1.39 to 1.45 Å. At a charge of +3, with two unpaired electrons and 71% of the atoms' spin on three O, one O atom nearby moves 1.6 Å, and then has 2 O at 1.42 Å, while one other O atom moves 1.5 Å, and 5 atoms have between them formed 3 O–O bonds of 1.32 to 1.43 Å.", "At a charge of +1 it or the atoms near it can rearrange, but the best such structure that was found seems to miss being stable by 0.46 eV (which isn't settled) where it comes nearest: one O atom nearby moves 2.4 Å, into the empty site, and then has 3 O at 1.44 to 1.50 Å.", "Where a closed shell's last filled and first empty orbitals lay close in energy and were at least partly localised, our DFT code relaxed it in r²SCAN both without spin and as a triplet. For the charge of +3, where they lay 0.42 eV apart, the triplet was then relaxed in VASP too, and there it lies 0.33 eV lower than the closed shell, and so takes its place. No state with opposed spins and no net moment was sought.", "At a charge of −3 or above, the vacancy's holes can bond the anions around it in many ways. So further starting structures brought those anions together, or moved one towards the empty site. The most promising new structures, if any, were also relaxed in r²SCAN, and count where it finds them clearly lower. A still lower one isn't ruled out. The spin isn't settled, since with three unpaired electrons the charge of +2 lies only about 0.12 eV higher than with one. At a charge of −5 the correction for the cell's size is 2.7 eV. It takes the charge as a point, and hasn't been tested here at so high a charge, so what rests on that state is less sure than usual.", "This method gives each carrier all of its band edge's move from r²SCAN to HSE06, or none of it, though a carrier may really take a part. Carriers that several atoms near the defect share are given none, which may leave the calculated state too low at a charge of +3, +2 and 0. So the energy at a charge of +3 turns on that, and isn't settled. That leaves the list of stable charges and the levels (+3/+2), (+2/0) and (0/−1) unsettled.", "Where this defect's charge is +3 or +2, an atom has left its site, or a carrier lies some way off, so the defect has no clear centre. The size correction's point charge is then put at whichever of several places, among the defect's parts, makes the correction largest. One point charge describes so extended a defect only roughly, so those energies and their levels are less sure.", "A state at a charge of −3 isn't counted, since this method can't put a further, loosely held hole on the same footing as the trapped first one.", "The closed shell at a charge of +1 came out unstable beside a stable open one, from whose structure it wasn't started. So a lower form or spin of it may have been missed, and its energy and levels aren't settled. With the Fermi level at the conduction-band bottom, Sc on Ta's site and a distant vacancy of Sc together seem to cost less, so there this vacancy may turn into such a pair. Whether a charge more positive than −3 is stable isn't known, since that turns on an energy that this method can't give.", "These numbers aren't settled, and are only for information. The charges that came out stable are +3, +2, 0, −1 and −5.", "O₂ is taken as no richer than at 1000 K and 1 bar, and all else is at 0 K. With the Fermi level near enough to the conduction-band bottom its energy is below zero, so it would form until it had pushed the Fermi level back.", "The size correction reaches 2.7 eV, so the energy at a charge of −5 is less sure. Each charge's spin was chosen at a k-point that splits degenerate levels, and in PBEsol unless another came close there or a triplet was run as above, so a higher one may be the true one. Only the nearest neighbours are listed, so longer bonds may be left out. In such a compound of Ta, HSE06's gap may be too wide as well as too narrow, and the levels' depths err with it. The edges' error also passes into the formation energies of charged states, and of those with a shallow or localised carrier.", "Separate calculations, on this crystal or similar ones, suggest that, at a charge of −2, −3, −4 or −5, the vacancy may have a lower structure than this search found, in which an atom of another element has left its own site for the empty one. So the values that this is estimated to change most aren't given, and others may be off by some tenths of an eV. The other values and notes are for the structures that were found, which may persist behind a barrier that wasn't calculated."], "on_the_method": {"known_error": "This sort of defect wasn't checked systematically, but donors' levels deeper than 0.1 eV were 0.4 eV from measured ones on average, and anion vacancies' 0.6 eV; formation energies were 0.5 eV off for Schottky and Frenkel pairs, nearly all in halides, and a like calculation of neutral oxygen vacancies was 0.8 eV off."}}, "run_times": {"this_property": ["Our DFT code, HSE06 single point (10 atoms, 4×4×4 k-mesh): 11 s on 16 vCPUs (AMD EPYC).", "Our DFT code, r²SCAN single point with band energies (10 atoms, 5×5×5 k-mesh, bands at 4 k-points): 7 s on 4 vCPUs (AMD EPYC).", "Our DFT code, r²SCAN DFPT Γ-point phonons, permittivity and Born charges with their ground state (10 atoms, 4×4×4 k-mesh, further k-points of its own for the field's response): 33 s on 4 vCPUs (AMD EPYC).", "pydefect, finite-size charge corrections, 83 runs: 1 to 6 s each on 4 vCPUs, summing to 3.2 min.", "Our DFT code, r²SCAN relaxation of a supercell's atoms, to compare its spins, 2 runs (59 atoms, 1 k-point): 53 s (4 steps) and 3.7 min (spin-polarised, 7 steps) on 4 vCPUs (Intel Xeon).", "Its runs, timed or not, include those on the perfect crystal, and any on an element, but not those behind its hull of competing phases."]}}